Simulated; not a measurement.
{"formula": "NiPd3As8", "space_group": "R-3", "property": "band gap", "method": {"name": "HSE06, without phonons or spin–orbit coupling", "program": "dft", "known_error": "In our tests HSE06 closed several narrow gaps, of up to 0.3 eV, and an optical one of 0.75 eV. A zero can also be false where the real crystal has a lower symmetry."}, "values": {"band_gap_eV": 0.0}, "structure": {"cell": {"a": 8.425, "c": 10.34}, "sites": [["Ni", "3a", 0, 0, 0], ["Pd", "9e", 0.5, 0, 0], ["As", "6c", 0, 0, 0.3841], ["As", "18f", 0.0112, 0.2484, 0.8758]], "relaxed_in": "r²SCAN", "starting_structure": "a guess, made by putting other elements into another crystal's structure, and relaxing or resizing it with learned potentials"}, "ground_state": {"method": "r²SCAN", "program": "dft", "energy_above_hull_meV_per_atom": 12, "band_gap_eV": 0.0, "magnetic_order": "none"}, "run_times": {"this_property": ["HSE06 single point with band energies (12 atoms, 81 k-points, bands at 5 k-points): 46 s on 16 vCPUs (AMD EPYC)."]}}